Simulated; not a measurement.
{"formula": "Mn2PdO6", "space_group": "P-31m", "property": "Bader charges", "method": {"name": "r²SCAN+U+rVV10 (U = 1.7 eV on Mn), with Bader's analysis of the density", "program": "our DFT code", "known_error": "In our tests on over 100 crystals, our DFT code's and VASP's mean charges of an element differed by 0.01 e in the median, and by about 0.3 e at most, in perchlorates, where our DFT code's match a calculation with all the electrons."}, "notes": ["A Bader charge is not an oxidation state: in a salt it's usually smaller, and in an alloy it also counts how the atoms share the space.", "Our own script averages the atoms' charges, and gives any maximum of the density on a bond between two like atoms of a non-metal or metalloid to those atoms.", "The remaining notes are on the crystal's structure and ground state.", "In our tests on oxides, the gap in r²SCAN with a U missed measured ones by 0.5 eV on average, and was about as often too wide as too narrow.", "r²SCAN+U+rVV10 can choose the wrong magnetic order, or give one to a crystal that really has none."], "values": {"mean_charges_e": {"Mn": 1.98, "Pd": 1.49, "O": -0.91}, "mean_basin_volumes_Å3": {"Mn": 6.9, "Pd": 11.2, "O": 11.9}}, "structure": {"cell": {"a": 5.052, "c": 4.375}, "sites": [["Mn", "2c", "1/3", "2/3", 0], ["Pd", "1a", 0, 0, 0], ["O", "6k", 0.3462, 0, 0.2197]], "relaxed_in": "r²SCAN+U+rVV10 (U = 1.7 eV on Mn)", "starting_structure": "a calculated one from the Alexandria database"}, "ground_state": {"method": "r²SCAN+U+rVV10", "program": "our DFT code", "energy_above_hull_meV_per_atom": 78, "magnetic_order": "antiferromagnetic"}, "run_times": {"this_property": ["Our DFT code, r²SCAN+U+rVV10 single point with Bader charges (18 atoms, 320 k-points, spin-polarised): 26 s on 16 vCPUs (AMD EPYC)."]}}